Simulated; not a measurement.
{"formula": "La4FeRu3As4O4", "space_group": "P-42m", "property": "electric field gradients and quadrupole couplings", "method": {"name": "r²SCAN", "program": "dft", "known_error": "In our tests on 74 crystals, none a known magnet or with a U, 83 quadrupole couplings lay typically 10% from the measured ones, but small ones can be far off, and in four salts with nearly degenerate d orbitals Fe's Mössbauer splittings were mostly 1.6 to 3 times too large."}, "notes": ["The gradients are for atoms at rest. Vzz is the tensor's principal value of largest size. A coupling is the size of eQVzz/h, for the isotope's tabulated quadrupole moment Q (Stone, IAEA, INDC(NDS)-0833, 2021). A site's number counts its element's sites in the structure's order.", "The gradients are those of the magnetic state, whose order, uneven filling of the orbitals or slight distortion can give a site a gradient or an asymmetry that the structure's symmetry forbids. Where it makes a site's atoms differ, the largest is given. An NQR line leaves out the hyperfine field of that order, which would split it.", "The remaining notes are on the crystal's structure and ground state.", "r²SCAN can give a metal moments that are too large, or that the real one lacks, and can choose the wrong order."], "caution": "The crystal's structure or ground state is in some doubt; see the notes after the results.", "structure": {"cell": {"a": 5.779, "c": 8.699}, "sites": [["La", "4n", 0.2504, 0.2504, 0.3602], ["Fe", "1a", 0, 0, 0], ["Ru", "1d", 0.5, 0.5, 0], ["Ru", "2e", 0.5, 0, 0], ["As", "4n", 0.252, 0.252, 0.8494], ["O", "1b", 0.5, 0.5, 0.5], ["O", "1c", 0, 0, 0.5], ["O", "2f", 0.5, 0, 0.5]], "relaxed_in": "r²SCAN", "starting_structure": "a calculated one from the Materials Project"}, "values": {"sites": {"La": {"Vzz_1e21_V_per_m2": 3.54, "asymmetry": 0.0, "isotope": "139La", "quadrupole_coupling_size_MHz": 17.6, "highest_NQR_line_MHz": 3.77}, "Fe": {"Vzz_1e21_V_per_m2": -0.51, "asymmetry": 0.0}, "Ru1": {"Vzz_1e21_V_per_m2": 7.09, "asymmetry": 0.0, "isotope": "101Ru", "quadrupole_coupling_size_MHz": 78.8, "highest_NQR_line_MHz": 23.6}, "Ru2": {"Vzz_1e21_V_per_m2": -5.6, "asymmetry": 0.02, "isotope": "101Ru", "quadrupole_coupling_size_MHz": 62.3, "highest_NQR_line_MHz": 18.7}, "As": {"Vzz_1e21_V_per_m2": -4.56, "asymmetry": 0.02, "Vzz_axis": "at 49° to its shortest bond (to Ru)", "isotope": "75As", "quadrupole_coupling_size_MHz": 34.3, "highest_NQR_line_MHz": 17.1}, "O1": {"Vzz_1e21_V_per_m2": 0.69, "asymmetry": 0.0, "isotope": "17O", "quadrupole_coupling_size_MHz": 0.424, "highest_NQR_line_MHz": 0.127}, "O2": {"Vzz_1e21_V_per_m2": 0.79, "asymmetry": 0.0, "isotope": "17O", "quadrupole_coupling_size_MHz": 0.491, "highest_NQR_line_MHz": 0.147}, "O3": {"Vzz_1e21_V_per_m2": 0.82, "asymmetry": 0.16, "isotope": "17O", "quadrupole_coupling_size_MHz": 0.508, "highest_NQR_line_MHz": 0.152}}}, "ground_state": {"method": "r²SCAN", "program": "dft", "energy_above_hull_meV_per_atom": 29, "magnetic_order": "ferromagnetic", "kind_of_order_is_decided_in_this_method": false}, "notes_on_the_results": {"notes": ["Among the atoms of As, Vzz lies along 4 different directions.", "By Löwdin's projections, As's p orbital along the axis of Vzz holds 1.26 electrons, and the two across it 1.21 each on average. These counts move charge from anions to cations, so they compare only between sites with like neighbours, and to about 0.03 electron. In our tests an imbalance of under 0.2 electron followed the gradient poorly.", "At La, Fe, Ru1, Ru2, O1, O2 and O3, a coarser mesh of k-points may change the gradient by up to a quarter, or by 0.04 × 10²¹ V/m² where it is small.", "The remaining notes are on the crystal's structure and ground state.", "Another structure of this formula, one from the Materials Project in space group P-4m2, lies 8 meV per atom below the crystal.", "The magnetic order is undecided, since the lowest states are too close to rank with confidence."]}, "run_times": {"this_property": ["r²SCAN single point with electric field gradients, 2 runs (16 atoms, spin-polarised): 64 s (294 k-points) and 1.8 min (640 k-points) on 16 vCPUs (AMD EPYC).", "r²SCAN single point (16 atoms, 288 k-points, spin-polarised): 85 s on 16 vCPUs (AMD EPYC).", "Together these used 68 vCPU-minutes."]}}